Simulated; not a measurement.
{"formula": "CsPb2Br5", "space_group": "I4/mcm", "property": "relaxed structure and ground state", "method": {"name": "optB86b-vdW", "program": "VASP 6.6.1", "in_general": "The crystal is relaxed with density functional theory in VASP, a plane-wave PAW code, using optB86b-vdW, a nonlocal van der Waals functional, with spin. DFT starts from a learned potential's guess (PET-MAD or PET-OMat) where that lies near the starting structure, and from the starting structure too where the guess goes far. A few collinear magnetic orders are tried wherever a moment survives, and the relaxation keeps the starting symmetry unless such an order lowers it. All this is at 0 K, for perfectly ordered crystals, without zero-point energy, spin–orbit coupling or a Hubbard U. VASP gives the energies, forces and stresses, and our own optimiser moves the atoms and the cell, with the stress corrected for the finite cutoff.", "caveats": ["Spin–orbit coupling, which is left out, may narrow this gap. In our tests on 186 insulators with lead, pooled over methods from PBE and r²SCAN to hybrids and G₀W₀, it took 0.3 eV off the gap in the median, and up to 1.4."]}, "structure": {"cell": {"a": 8.473, "c": 14.909}, "sites": [["Cs", "4a", 0, 0, 0.25], ["Pb", "8h", 0.1639, 0.6639, 0], ["Br", "4c", 0, 0, 0], ["Br", "16l", 0.1514, 0.6514, 0.3683]], "relaxed_in": "optB86b-vdW", "starting_structure": "a calculated one from the Materials Project", "before_relaxation": {"space_group": "I4/mcm", "cell": {"a": 8.537, "c": 15.586}, "sites": [["Cs", "4a", 0, 0, 0.25], ["Pb", "8h", 0.1674, 0.6674, 0], ["Br", "4c", 0, 0, 0], ["Br", "16l", 0.1538, 0.6538, 0.3736]]}}, "values": {"volume_Å3_per_atom": 33.45, "density_g_per_cm3": 5.88, "formation_energy_eV_per_atom": -1.206, "band_gap_eV": 2.99, "least_direct_gap_eV": 3.2, "magnetic_order": "none"}, "notes_on_the_results": {"notes": ["Relaxed CsPb₂Br₅: space group I4/mcm, 16 atoms in the primitive cell, 33.45 Å³ per atom, 5.88 g/cm³", "Neighbours: Cs has 10 Br (8 at 3.67 and 2 at 3.73 Å). Pb has 8 Br (2 at 2.96, 2 at 3.17 and 4 at 3.32 Å). Br1 has 4 Pb at 3.17 Å and 2 Cs at 3.73 Å. Br2 has 3 Pb (1 at 2.96 and 2 at 3.32 Å) and 2 Cs at 3.67 Å. The shortest Pb–Pb distance is 3.93 Å.", "Formation energy: −1.206 eV per atom, from bcc Cs (space group Im-3m), fcc Pb (space group Fm-3m) and solid Br₂ (space group Cmce).", "Magnetism: no moments survive from a start with parallel spins.", "Band gap (optB86b-vdW): 2.99 eV, indirect, from a point near k = (0.5, 0, 0.03) to the zone-boundary point k = (0, 0, 1). The least direct gap is 3.20 eV, at a point near k = (0.07, 0.07, 1). Spin–orbit coupling, which is left out, may narrow this gap. In our tests on 186 insulators with lead, pooled over methods from PBE and r²SCAN to hybrids and G₀W₀, it took 0.3 eV off the gap in the median, and up to 1.4. Here k is in the reciprocal axes of the conventional cell."]}, "run_times": {"this_calculation": ["The learned potential PET-MAD, first guess at the structure, which DFT may not use (16 atoms): 8 s on 4 vCPUs (AMD EPYC).", "VASP, optB86b-vdW single point, 2 runs (16 atoms): 65 s (16 k-points, spin-polarised, light settings) and 84 s (36 k-points) on 32 vCPUs (Intel Xeon).", "The learned potential PET-OMat, finite-difference Hessian to precondition DFT's relaxation (16 atoms): 10 s on 4 vCPUs (Intel Xeon).", "VASP, optB86b-vdW relaxation (16 atoms, 16 k-points, 5 steps): 5.7 min on 32 vCPUs (AMD EPYC).", "VASP, optB86b-vdW single point with band energies, 3 runs (16 atoms, 16 k-points): from 99 s (bands at 15 k-points) to 5.1 min (bands at 89 k-points) on 32 vCPUs (AMD EPYC), summing to 8.6 min.", "Together these used 9.0 vCPU-hours."]}}